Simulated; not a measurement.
{"material": "amorphous SiO₂/largely crystalline HfO₂ with an oxide layer of Li, at 10.9×10¹⁴ cations/cm²", "family": "thinner and thicker dipole layers between amorphous silica and largely crystalline hafnia", "design": {"dopant": "Li", "codopant": null, "share": 50, "cations": 12}, "added_cations_1e14_per_cm2": {"Li": 10.88}, "method": "Learned potentials made this structure. NEP89 quenched the two films, and PET-MAD relaxed them, and then, with every mass set to 25 u, melted the middle of the stack at 5000 K, held it at 3200 K for 4.5 ps, cooled it to 1400 K in 9 ps and then to 100 K, and relaxed it. r²SCAN at 500 eV (PAW, Γ point, dipole correction) then relaxed it for up to 12 steps, towards 0.12 eV/Å. Atoms tagged 0 stayed where the potentials put them, and those tagged 2 moved as one body. The undoped stacks' and crystalline oxides' values were calculated beforehand in the DFT code, with the same PAW files. A threshold shift is the vacuum step of a blank, which is the same stack with a layer of HfO₂, less this stack's. The blank's layer has as many cations as this one. What HSE06 adds to the blank is taken from a blank with eight. No cell was tested for whether bonds still join the silica to the hafnia.", "check_against_measurements": "At this dose the method failed its check. With La, Al and Y, mean shifts from the blank were 0.37 V off, where predicting no shift gives 0.29, though the three came out in the measured order. From the stack with no layer, which wasn't the check's zero, they were 0.20 V off. The measured values were interpolated or scaled from other doses, and the other elements and quantities are unchecked at this one. No measured shift was compared for Li.", "limits": "There is no silicon channel, gate metal or fixed charge, and the layer was put at the interface by hand. The potentials have no explicit long-range electrostatics. PET-MAD's energies favour large dipoles more than r²SCAN's do, so it probably exaggerates differences between layers. The slab's free faces can set its gap. The melt's height is fixed by an assumed volume for each oxide, which the added thickness mostly repeats.", "note": "This is one small glass. Its step scatters from glass to glass by 0.6 to 1.2 V, depending on the layer, so only the mean of many is a prediction. A state's shares are as the DFT code divides it among the atoms, and another division would give other shares.", "zero_of_the_shifts": "The blank only adds HfO₂ to HfO₂, which should shift nothing, yet its vacuum step lies 0.41 ± 0.05 V from that of the stack with no layer, for an unknown cause. So the zero of these shifts is unsure by about that much, and those from the blank were mostly more negative than the measured ones.", "threshold_shift_of_all_cells_V": {"mean": -1.073, "standard_error": 0.085, "cells": 125, "mean_from_the_stack_with_no_layer": -0.671}, "r2SCAN": {"vacuum_step_hafnia_less_silica_eV": -0.342, "slab_gap_eV": 4.193, "highest_filled_state_shares": {"O": 0.93, "Si": 0.01, "Hf": 0.04, "Li": 0.03}, "lowest_empty_state_shares": {"O": 0.59, "Si": 0.39, "Hf": 0.0, "Li": 0.02}, "threshold_shift_V": -1.005, "largest_force_left_eV_per_angstrom": 0.662, "dopants": {"Li": {"effective_coordination_number": 3.1, "oxygen_bond_angstrom": 1.969, "share_of_its_oxygens_on_Si": 0.72, "share_of_its_oxygens_on_Hf": 0.45}}, "Si_O_Si_bridges": 41, "oxygens_on_one_Si": 14, "O_O_bonds": 0}, "HSE06_on_that_structure": {"vacuum_step_hafnia_less_silica_eV": -0.421, "slab_gap_eV": 5.166}, "structure_from_the_learned_potentials": {"cell_angstrom": [10.5, 10.5, 28.0], "elements": "O Si Si Si O O O Si O O O O O O O Si O O Si Si O O Si O O Si O O Si O Si O Si O Si O O O Si O O O O O Si Si O O O Si O O O O Si O O Si O O O O O Si O Si O Si Si Si O O O O Hf O O O Hf Hf O Hf O Hf Hf O O Hf O O O O Hf O O O O Hf Hf O O O Hf O O Hf O O O O Hf O Hf Hf O O Hf Hf Hf O O O O O O O O O Hf O O Hf Hf Hf Hf O O O O Hf O O O O O Li O O Li Li Li Li O Li Li Li O O Li Li Li Li", "tags": "000101011001010100111011011100010111100000010000100101010111101011000101121212111112222212121112122222221121222112121211212212111121221211222111111111111111111111", "positions_angstrom": [[7.743, 0.365, 5.743], [9.655, 6.299, 8.361], [7.18, 1.645, 6.618], [8.51, 5.807, 11.112], [1.966, 5.513, 5.945], [2.622, 4.039, 9.834], [10.245, 7.582, 7.576], [1.982, 9.152, 10.518], [1.831, 1.922, 11.119], [6.762, 8.245, 5.548], [7.498, 1.3, 8.196], [0.628, 10.12, 10.801], [8.402, 5.485, 7.711], [6.472, 7.967, 14.228], [0.429, 5.288, 8.283], [4.788, 4.049, 12.967], [3.124, 0.401, 6.969], [3.268, 7.054, 7.707], [2.947, 9.922, 13.243], [2.578, 3.315, 11.302], [7.069, 5.697, 10.386], [9.973, 4.476, 5.991], [5.738, 6.391, 11.042], [5.934, 7.902, 11.407], [5.882, 6.712, 7.536], [7.263, 2.542, 14.174], [7.119, 1.13, 14.938], [7.11, 10.161, 10.305], [1.796, 0.036, 7.839], [5.55, 1.588, 6.418], [4.544, 6.226, 8.294], [1.748, 7.647, 10.925], [3.195, 3.532, 8.386], [9.413, 6.575, 9.943], [9.347, 2.861, 12.077], [9.723, 1.872, 10.761], [7.866, 2.318, 12.631], [1.057, 1.199, 8.734], [6.973, 10.341, 8.745], [4.412, 6.795, 5.409], [4.245, 4.676, 7.911], [9.366, 8.758, 5.557], [4.045, 2.17, 8.494], [1.869, 4.362, 12.29], [7.913, 9.271, 6.137], [8.308, 4.665, 6.314], [7.144, 5.593, 5.51], [2.264, 9.379, 8.884], [1.312, 6.139, 14.045], [2.872, 6.86, 6.129], [5.365, 10.351, 8.387], [4.555, 6.308, 9.894], [7.734, 9.245, 7.786], [4.065, 3.076, 11.88], [6.051, 6.814, 5.924], [9.155, 4.374, 11.459], [7.751, 3.126, 6.288], [2.069, 4.767, 13.9], [1.508, 0.012, 13.644], [3.196, 8.373, 13.716], [3.683, 4.274, 18.082], [1.903, 3.441, 7.374], [8.464, 9.298, 12.819], [0.908, 4.65, 6.85], [8.364, 6.73, 12.44], [8.019, 7.95, 13.614], [0.64, 10.018, 6.868], [0.274, 8.526, 6.377], [4.538, 0.976, 7.536], [0.626, 1.193, 10.319], [1.712, 7.989, 5.739], [10.352, 2.688, 13.242], [3.397, 9.393, 16.756], [2.264, 5.749, 20.77], [9.919, 2.162, 18.459], [10.237, 2.254, 20.563], [3.625, 7.444, 18.561], [2.265, 9.25, 20.773], [4.698, 2.305, 18.438], [5.062, 5.866, 18.438], [5.947, 2.326, 16.912], [10.249, 5.838, 18.482], [4.241, 0.041, 14.072], [3.731, 9.248, 22.17], [6.395, 0.505, 21.068], [7.51, 2.257, 20.771], [4.982, 5.755, 20.586], [6.395, 7.503, 21.069], [0.77, 2.016, 16.941], [5.026, 0.502, 22.543], [6.13, 3.993, 18.938], [7.841, 4.005, 22.587], [2.145, 0.434, 17.381], [8.52, 2.172, 17.039], [0.908, 3.865, 18.863], [7.508, 9.255, 20.773], [9.002, 7.541, 14.823], [3.73, 2.248, 22.17], [8.987, 2.254, 22.151], [10.28, 7.504, 22.518], [7.839, 0.506, 22.586], [10.236, 5.753, 20.563], [3.73, 5.749, 22.168], [4.982, 9.254, 20.587], [3.283, 2.079, 16.879], [4.77, 8.681, 15.066], [2.582, 7.498, 22.587], [8.726, 9.567, 16.695], [2.583, 3.999, 22.586], [5.026, 7.5, 22.544], [1.151, 0.499, 21.051], [8.948, 4.321, 18.171], [2.282, 7.567, 17.117], [1.151, 3.999, 21.048], [5.916, 9.472, 16.671], [2.582, 0.498, 22.591], [7.327, 3.884, 17.029], [8.987, 5.753, 22.151], [1.983, 3.732, 17.058], [1.726, 3.675, 15.035], [10.281, 4.0, 22.519], [6.11, 7.584, 18.945], [10.278, 0.503, 22.519], [5.026, 4.002, 22.544], [6.193, 5.559, 16.806], [4.983, 2.256, 20.587], [6.128, 0.496, 18.832], [0.889, 9.182, 16.888], [4.853, 9.262, 18.44], [3.598, 0.466, 18.785], [2.265, 2.247, 20.772], [9.899, 9.188, 18.376], [1.15, 7.5, 21.048], [8.986, 9.253, 22.151], [7.403, 0.496, 17.066], [7.51, 5.754, 20.772], [9.038, 7.335, 18.085], [1.227, 5.753, 17.006], [7.841, 7.503, 22.585], [6.395, 4.004, 21.069], [10.236, 9.253, 20.563], [3.753, 4.767, 14.015], [0.859, 0.448, 18.934], [5.436, 5.333, 12.256], [3.144, 9.84, 11.527], [9.986, 9.012, 15.455], [8.827, 0.429, 18.766], [5.69, 3.047, 13.848], [5.171, 9.498, 10.911], [1.018, 1.89, 14.297], [7.716, 0.382, 11.993], [2.037, 7.269, 12.79], [7.809, 3.8, 15.034], [1.764, 6.03, 10.035], [4.984, 5.662, 15.333], [7.664, 8.611, 11.135], [0.967, 7.56, 18.924], [3.931, 7.031, 15.964], [7.924, 7.767, 16.514], [5.044, 1.502, 15.08], [9.991, 6.067, 14.326], [10.364, 10.009, 12.69]]}, "structure_after_r2SCAN": {"cell_angstrom": [10.5, 10.5, 28.0], "elements": "O Si Si Si O O O Si O O O O O O O Si O O Si Si O O Si O O Si O O Si O Si O Si O Si O O O Si O O O O O Si Si O O O Si O O O O Si O O Si O O O O O Si O Si O Si Si Si O O O O Hf O O O Hf Hf O Hf O Hf Hf O O Hf O O O O Hf O O O O Hf Hf O O O Hf O O Hf O O O O Hf O Hf Hf O O Hf Hf Hf O O O O O O O O O Hf O O Hf Hf Hf Hf O O O O Hf O O O O O Li O O Li Li Li Li O Li Li Li O O Li Li Li Li", "tags": "000101011001010100111011011100010111100000010000100101010111101011000101121212111112222212121112122222221121222112121211212212111121221211222111111111111111111111", "positions_angstrom": [[7.743, 0.365, 5.743], [9.655, 6.299, 8.361], [7.18, 1.645, 6.618], [8.575, 5.65, 11.08], [1.966, 5.513, 5.945], [2.577, 4.049, 9.784], [10.245, 7.582, 7.576], [1.943, 9.147, 10.491], [1.735, 1.94, 11.102], [6.762, 8.245, 5.548], [7.498, 1.3, 8.196], [0.61, 10.134, 10.808], [8.402, 5.485, 7.711], [6.62, 7.696, 14.019], [0.429, 5.288, 8.283], [4.654, 4.09, 12.942], [3.124, 0.401, 6.969], [3.268, 7.054, 7.707], [3.086, 9.945, 13.148], [2.483, 3.329, 11.228], [7.086, 5.439, 10.491], [9.973, 4.476, 5.991], [5.808, 6.324, 11.034], [6.152, 7.827, 11.315], [5.882, 6.712, 7.536], [7.236, 2.606, 13.79], [7.294, 1.108, 14.385], [7.116, 10.15, 10.306], [1.796, 0.036, 7.839], [5.55, 1.588, 6.418], [4.544, 6.226, 8.294], [1.692, 7.64, 10.868], [3.195, 3.532, 8.386], [9.375, 6.546, 9.933], [9.206, 2.679, 11.783], [9.629, 1.88, 10.395], [7.611, 2.483, 12.168], [1.057, 1.199, 8.734], [6.973, 10.341, 8.745], [4.412, 6.795, 5.409], [4.245, 4.676, 7.911], [9.366, 8.758, 5.557], [4.045, 2.17, 8.494], [1.701, 4.446, 12.082], [7.913, 9.271, 6.137], [8.308, 4.665, 6.314], [7.144, 5.593, 5.51], [2.264, 9.379, 8.884], [1.207, 6.278, 13.798], [2.872, 6.86, 6.129], [5.365, 10.351, 8.387], [4.63, 6.292, 9.891], [7.734, 9.245, 7.786], [3.963, 3.141, 11.823], [6.051, 6.814, 5.924], [9.384, 4.283, 11.385], [7.751, 3.126, 6.288], [1.897, 4.874, 13.675], [1.777, 0.165, 13.724], [3.229, 8.379, 13.665], [4.007, 4.255, 17.541], [1.903, 3.441, 7.374], [8.608, 9.137, 12.813], [0.908, 4.65, 6.85], [8.528, 6.513, 12.433], [8.192, 7.757, 13.534], [0.64, 10.018, 6.868], [0.274, 8.526, 6.377], [4.538, 0.976, 7.536], [0.571, 1.18, 10.267], [1.712, 7.989, 5.739], [10.05, 1.972, 12.94], [3.686, 9.331, 16.32], [2.591, 5.757, 20.227], [10.223, 2.16, 17.925], [10.564, 2.262, 20.02], [3.896, 7.501, 18.202], [2.592, 9.257, 20.23], [4.965, 2.355, 17.909], [5.341, 5.956, 17.812], [6.255, 2.294, 16.434], [10.551, 5.835, 17.971], [4.54, -0.037, 13.725], [4.058, 9.256, 21.627], [6.722, 0.513, 20.525], [7.837, 2.264, 20.228], [5.309, 5.762, 20.043], [6.722, 7.511, 20.526], [1.052, 1.974, 16.406], [5.352, 0.51, 22.0], [6.429, 3.998, 18.39], [8.168, 4.013, 22.044], [2.412, 0.421, 16.785], [8.837, 2.163, 16.467], [1.26, 3.827, 18.316], [7.834, 9.262, 20.23], [9.088, 7.275, 14.769], [4.057, 2.256, 21.627], [9.314, 2.261, 21.608], [10.606, 7.511, 21.975], [8.166, 0.514, 22.043], [10.563, 5.76, 20.02], [4.056, 5.756, 21.625], [5.309, 9.262, 20.044], [3.569, 2.089, 16.237], [4.997, 8.626, 14.766], [2.909, 7.506, 22.044], [8.993, 9.531, 16.232], [2.91, 4.006, 22.043], [5.353, 7.508, 22.0], [1.478, 0.506, 20.508], [9.302, 4.26, 17.708], [2.574, 7.552, 16.731], [1.477, 4.006, 20.505], [6.189, 9.518, 16.19], [2.909, 0.506, 22.048], [7.629, 3.865, 16.621], [9.314, 5.76, 21.608], [2.267, 3.732, 16.54], [1.325, 3.77, 14.68], [10.608, 4.008, 21.976], [6.428, 7.623, 18.374], [10.605, 0.511, 21.976], [5.353, 4.01, 22.002], [6.773, 5.681, 16.4], [5.31, 2.263, 20.044], [6.449, 0.48, 18.342], [1.176, 9.135, 16.399], [5.136, 9.297, 17.969], [3.883, 0.532, 18.194], [2.592, 2.255, 20.23], [10.196, 9.211, 17.884], [1.477, 7.507, 20.506], [9.313, 9.26, 21.608], [7.7, 0.488, 16.59], [7.836, 5.762, 20.228], [9.34, 7.34, 17.744], [1.589, 5.752, 16.556], [8.167, 7.511, 22.042], [6.722, 4.012, 20.526], [10.562, 9.261, 20.02], [3.531, 4.7, 13.952], [1.176, 0.437, 18.382], [5.33, 5.426, 12.334], [3.145, 9.806, 11.451], [10.23, 8.711, 15.087], [9.126, 0.46, 18.261], [5.623, 3.103, 13.758], [5.298, 9.411, 10.826], [0.769, 1.978, 14.338], [7.513, 0.204, 12.522], [2.028, 7.4, 12.683], [7.923, 3.847, 14.558], [1.512, 5.905, 10.281], [5.982, 6.001, 14.76], [7.882, 8.664, 11.053], [1.281, 7.552, 18.409], [4.452, 6.9, 15.8], [8.006, 7.573, 16.41], [5.029, 1.526, 14.848], [9.872, 5.823, 13.999], [10.453, 10.488, 12.812]]}, "run_times": ["melt and quench of 2 cells with the learned potential PET-MAD, 64 runs (162 atoms): 2,382 to 5,534 s each on 4 vCPUs (AMD EPYC, Intel Xeon).", "r²SCAN relaxation, 125 runs (162 atoms): 84 to 815 s each on 16 vCPUs (AMD EPYC, Intel Xeon).", "HSE06 single point, 4 runs (162 atoms): 413 to 590 s each on 16 vCPUs (AMD EPYC)."]}